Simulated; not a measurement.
{"formula": "RbAg2CuTe2", "space_group": "C2/m", "property": "electric field gradients and quadrupole couplings", "method": {"name": "r²SCAN+rVV10", "program": "dft", "known_error": "In our tests on 74 crystals, 83 quadrupole couplings of various elements lay typically 10% from the measured ones, and within 25% four times in five, though small ones can be far off."}, "notes": ["The gradients are for atoms at rest. Vzz is the tensor's principal value of largest size. A coupling is the size of eQVzz/h, for the isotope's tabulated quadrupole moment Q (Stone, IAEA, INDC(NDS)-0833, 2021). A site's number counts its element's sites in the structure's order.", "Spin–orbit coupling is left out, which can move the gradients at and beside Te. In our tests it moved some heavy elements' by next to nothing, and Bi's in Bi₂Se₃ by over half.", "The remaining notes are on the crystal's structure and ground state.", "r²SCAN+rVV10 puts Cu's and Ag's filled d levels too high, so such a compound's gap is typically 0.6 to 1.1 eV too narrow, and can close."], "caution": "Some of these results are doubtful; see the notes after them.", "values": {"sites": {"Rb": {"Vzz_1e21_V_per_m2": 1.78, "asymmetry": 0.99, "isotope": "87Rb", "quadrupole_coupling_size_MHz": 5.74, "highest_NQR_line_MHz": 3.3}, "Ag1": {"Vzz_1e21_V_per_m2": -4.59, "asymmetry": 0.03}, "Ag2": {"Vzz_1e21_V_per_m2": -4.75, "asymmetry": 0.5}, "Cu": {"Vzz_1e21_V_per_m2": 6.6, "asymmetry": 0.26, "Vzz_axis": "at 84° to its shortest bond (to Te)", "isotope": "63Cu", "quadrupole_coupling_size_MHz": 35.1, "highest_NQR_line_MHz": 17.8}, "Te1": {"Vzz_1e21_V_per_m2": 12.7, "asymmetry": 0.85}, "Te2": {"Vzz_1e21_V_per_m2": -9.14, "asymmetry": 0.49}}}, "structure": {"cell": {"a": 18.035, "b": 4.354, "c": 8.986, "beta": 113.71}, "sites": [["Rb", "4i", 0.1312, 0, 0.041], ["Ag", "4i", 0.3047, 0, 0.5413], ["Ag", "4i", 0.4173, 0, 0.3874], ["Cu", "4i", 0.0857, 0, 0.4134], ["Te", "4i", 0.2011, 0, 0.7064], ["Te", "4i", 0.4737, 0, 0.7576]], "relaxed_in": "r²SCAN+rVV10", "starting_structure": "a calculated one, made by putting other elements into a structure from the Materials Project or the Crystallography Open Database and relaxing it with the learned potential PET-OMat"}, "ground_state": {"method": "r²SCAN+rVV10", "program": "dft", "energy_above_hull_meV_per_atom": 18, "magnetic_order": "none"}, "notes_on_the_results": {"notes": ["By Löwdin's projections, Cu's d orbitals hold 9.86 electrons, and dxy + dx²−y² − (dxz + dyz)/2 − dz² is −0.03, with z along the axis of Vzz. These counts move charge from anions to cations, so they compare only between sites with like neighbours, and to about 0.03 electron. A positive imbalance makes Vzz more positive, but uneven p orbitals, which aren't counted, often outweigh it.", "Where the asymmetry is near 1, Vzz's sign and axis say little."]}, "run_times": {"this_property": ["r²SCAN+rVV10 single point with electric field gradients (12 atoms, 135 k-points): 18 s on 16 vCPUs (Intel Xeon).", "r²SCAN+rVV10 single point (12 atoms, 135 k-points): 33 s on 16 vCPUs (Intel Xeon).", "Together these used 14 vCPU-minutes."]}}